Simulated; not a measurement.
{"formula": "CaLaCuFeO6", "space_group": "Pc", "property": "band gap", "method": {"name": "HSE06, without phonons or spin–orbit coupling", "program": "dft", "known_error": "In our tests HSE06 left no gap in two magnets that are measured to have one of about 1 eV or more."}, "notes": ["The calculation keeps the crystal's symmetry, so it could miss a gap that needs orbitals or charges to order, or atoms to pair.", "The remaining notes are on the crystal's structure and ground state.", "r²SCAN binds monovalent Cu in oxides too weakly against divalent Cu and the metal, by about 0.1 eV for each Cu atom in our test against measurement. So it makes Cu₂O unstable against CuO and Cu, though the real one is stable.", "r²SCAN+U can choose the wrong magnetic order, or give one to a crystal that really has none."], "caution": "The crystal's structure or ground state is in some doubt; see the notes after the results.", "structure": {"cell": {"a": 5.459, "b": 5.45, "c": 9.285, "beta": 125.95}, "sites": [["Ca", "2a", 0, 0.2121, 0], ["La", "2a", 0.4902, 0.2716, 0.5005], ["Cu", "2a", 0.7426, 0.252, 0.2497], ["Fe", "2a", 0.2436, 0.2508, 0.7508], ["O", "2a", 0.0537, 0.0198, 0.2817], ["O", "2a", 0.4169, 0.4735, 0.2124], ["O", "2a", 0.4815, 0.0284, 0.7199], ["O", "2a", 0.5649, 0.2605, -0.002], ["O", "2a", 0.9346, 0.235, 0.5027], ["O", "2a", 1.0045, 0.4633, 0.7881]], "relaxed_in": "r²SCAN+U (U = 2.5 eV on Fe)", "starting_structure": "a calculated one from the Materials Project"}, "values": {"band_gap_eV": 0.0, "sizes_of_the_largest_moments_within_atomic_spheres_μB": {"Fe": 3.31, "Cu": 0.93}}, "ground_state": {"method": "r²SCAN+U", "program": "dft", "energy_above_hull_meV_per_atom": 49, "band_gap_eV": 0.0, "magnetic_order": "antiferromagnetic", "kind_of_order_is_decided_in_this_method": false}, "notes_on_the_results": {"notes": ["The remaining notes are on the crystal's structure and ground state.", "The magnetic order is undecided, since the lowest states are too close to rank with confidence.", "Against the structure on which the magnetic orders were first compared, the lowest one's relaxation strains the crystal by up to 1.7%.", "The crystal comes out as a metal with its U, which suits insulators: a U favours moments, and an order of charges or orbitals that would open a gap can be missed."]}, "run_times": {"this_property": ["HSE06 single point with band energies, 2 runs (20 atoms, 64 k-points, spin-polarised): 17 min (bands at 3 k-points) and 18 min (bands at 4 k-points) on 16 vCPUs (AMD EPYC).", "PBEsol+U single point, 6 runs (20 atoms, 12 k-points, spin-polarised): 12 to 20 s each on 4 vCPUs (AMD EPYC), summing to 1.7 min.", "PBEsol+U search for the lowest filling of the orbitals (20 atoms, 12 k-points, spin-polarised, light settings): 30 s on 4 vCPUs (AMD EPYC).", "Together these used 9.5 vCPU-hours."]}}